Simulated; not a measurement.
{"formula": "VRhPt", "space_group": "Amm2", "property": "magnetic ground state among collinear orders", "method": {"name": "r²SCAN", "program": "dft", "known_error": "On metals of V to Ni other than oxides and halides in our tests, it told rightly whether a magnet has a net moment or is an antiferromagnet in 82 of 96, made strong magnets' net moments 14% too large on average, and gave moments to 13 of 22 that have no magnetic order. Its competing phases and elements may have used any of our builds. Put on one zero, their energies agreed within 0.13 meV per atom in nine of ten, but about one magnetic run in fifty ended in another state."}, "notes": ["The values leave out spin–orbit coupling."], "values": {"magnetic_order": "none", "kind_of_order_is_decided_in_this_method": true, "net_moment_μB_per_formula_unit": 0.0}, "structure": {"cell": {"a": 2.711, "b": 13.534, "c": 4.59}, "sites": [["V", "4d", 0, 0.1453, 0], ["Rh", "2a", 0, 0, 0.3075], ["Rh", "2b", 0.5, 0, 0.7908], ["Pt", "4e", 0.5, 0.1874, 0.4899]], "relaxed_in": "r²SCAN", "starting_structure": "a calculated one from the Alexandria database"}, "ground_state": {"method": "r²SCAN", "program": "dft", "energy_above_hull_meV_per_atom": 37}, "notes_on_the_results": {"notes": ["No lower state came from starting with parallel or opposed spins. The first, coarse run had moments, which died in the relaxation."]}}